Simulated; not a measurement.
{"formula": "C12H12CdCl2N4", "space_group": "P-1", "property": "refractive index and optical absorption", "method": {"name": "r²SCAN+rVV10 by independent particles, moved to HSE06's gap, without excitons, local fields, phonons or spin–orbit coupling", "program": "dft", "known_error": "In our tests on three crystals of molecules or rare-gas atoms the refractive index was 6 to 9% too high, partly because their relaxed cells are denser than the measured ones."}, "notes": ["Local fields, which are strong in a molecule or a molecular ion, would lower the index most along its bonds, and can halve the birefringence.", "The onsets rest on HSE06's gap, which is too narrow in such crystals, and leave out excitons, which lower a real edge and so take back much of that error, or reverse it. In our two tests, that gap lay 0.3 and 0.4 eV above the measured edge of absorption.", "Coordinates of k are in the reciprocal axes of the conventional cell.", "The remaining notes are on the crystal's structure and ground state.", "In a crystal of molecules, the gap in r²SCAN+rVV10 was typically 35 to 45% narrower than by G₀W₀ in our tests."], "structure": {"cell": {"a": 7.78, "b": 9.858, "c": 9.965, "alpha": 92.88, "beta": 115.2, "gamma": 106.98}, "sites": [["Cd", "2i", 0.2279, 0.1644, 0.0191], ["C", "2i", 0.2081, 0.259, 0.5785], ["C", "2i", 0.2195, 0.4452, 0.7728], ["C", "2i", 0.2252, 0.3026, 0.7211], ["C", "2i", 0.2391, 0.4827, 0.926], ["C", "2i", 0.2404, 0.1284, 0.5807], ["C", "2i", 0.2574, 0.0349, 0.4693], ["C", "2i", 0.2567, 0.622, 0.1165], ["C", "2i", 0.2684, 0.4878, 0.1527], ["C", "2i", 0.2645, 0.7295, 0.2172], ["C", "2i", 0.292, 0.458, 0.2932], ["C", "2i", 0.2856, 0.6975, 0.3562], ["C", "2i", 0.3004, 0.5649, 0.3939], ["N", "2i", 0.239, 0.6144, 0.9726], ["N", "2i", 0.2563, 0.4033, 0.0313], ["N", "2i", 0.2601, 0.2023, 0.8048], ["N", "2i", 0.2679, 0.0977, 0.7168], ["H", "2i", 0.0789, 0.4571, 0.6909], ["H", "2i", 0.1168, 0.9437, 0.4027], ["H", "2i", 0.178, 0.3155, 0.486], ["H", "2i", 0.2941, 0.0967, 0.3916], ["H", "2i", 0.2323, 0.6945, 0.9124], ["H", "2i", 0.2571, 0.8331, 0.1889], ["H", "2i", 0.3007, 0.011, 0.7577], ["H", "2i", 0.3048, 0.3556, 0.3219], ["H", "2i", 0.2926, 0.7762, 0.4396], ["H", "2i", 0.3401, 0.5308, 0.7649], ["H", "2i", 0.3215, 0.5481, 0.5057], ["H", "2i", 0.3768, -0.0084, 0.5293], ["Cl", "2i", 0.0537, 0.8874, 0.8951], ["Cl", "2i", 0.4427, 0.8244, 0.7713]], "relaxed_in": "r²SCAN+rVV10", "starting_structure": "a measured one from the Crystallography Open Database"}, "values": {"refractive_index_at_long_wavelengths": 1.8, "electronic_permittivity": 3.24, "refractive_index_at_589_nm": 1.84, "refractive_index_at_589_nm_by_polarisation": {"nearly perpendicular to the bc plane": 1.62, "at 20° from b": 1.9, "at 22° from c": 1.99}, "birefringence_at_long_wavelengths": 0.326, "birefringence_at_589_nm": 0.367, "abbe_number": 26, "onset_of_direct_absorption_at_1_per_μm_eV": 4.6, "onset_above_band_gap_eV": 0.1, "onset_of_direct_absorption_at_10_per_μm_eV": 4.72, "direct_absorption_at_589_nm_per_μm": 0, "efficiency_of_an_ideal_solar_cell_0.5_μm_thick_by_direct_absorption_percent": 0.0}, "ground_state": {"method": "r²SCAN+rVV10", "program": "dft", "energy_above_hull_meV_per_atom": 172, "magnetic_order": "none"}, "notes_on_the_results": {"notes": ["Every transition is moved up by 0.74 eV, which makes the least direct gap 4.51 eV, as in HSE06. That is also its band gap.", "The transition across r²SCAN+rVV10's least direct gap, at the zone-boundary point k = (0.5, 0, 0), is forbidden or nearly so: its Kane energy 2|p|²/m is under 0.01 eV. The first transition at that point whose mean Kane energy is 1 eV or more lies 0.51 eV higher.", "Some polarisation reaches 1 per μm at 4.55 eV, and at 5.35 eV all of them do, a spread of 0.80 eV. The first polarisation lies at 39° from c and the last at 22° from a, 74° apart.", "Up to 12 eV, the mean ε₂, smoothed by 0.1 eV, has peaks of 4.0 at 5.1 eV, 3.7 at 6.1 eV, 1.9 at 7.5 eV and 2.0 at 8.8 eV.", "The remaining notes are on the crystal's structure and ground state.", "Its volume ends 6% smaller than in the measured structure from which it began. The calculation leaves out thermal and zero-point expansion."]}, "run_times": {"this_property": ["HSE06 single point with band energies (62 atoms, 12 k-points, bands at 6 k-points): 19 s on 32 vCPUs (AMD EPYC).", "r²SCAN+rVV10 single point with independent-particle optics (62 atoms, 36 k-points, 268 bands, k·p interpolation between the k-points): 1.9 min on 16 vCPUs (Intel Xeon).", "r²SCAN+rVV10 single point with independent-particle optics (62 atoms, 36 k-points, 1 k-point for the optics, 95 empty bands): 70 s on 16 vCPUs (Intel Xeon).", "Together these used 59 vCPU-minutes."]}}